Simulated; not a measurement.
{"material": "Sn(100) on ZnO(10−10) (wurtzite structure)", "family": "metal films on oxides and halides", "design": {"metal": "Sn(100)", "substrate": "ZnO(10-10)"}, "interface": "Sn(100) on ZnO(10−10) (wurtzite structure)", "metal_structure": "β-tin", "model": "A clean film on a clean face, at 0 K. It is strained to a common cell with at least six of its atoms to a layer, and never to a smaller one or a multiple of that, even where the two lattices match, so it usually meets the face at many different sites. The work of adhesion is the work to part them, or twice the metal's surface energy if that is less. The contact angle follows from it by the Young–Dupré equation.", "method": "r²SCAN+rVV10 with PAW at 450 eV, in the DFT code. The learned potential PET-MAD searched for the face's reconstruction and the film's placing, and DFT relaxed the lowest that it found, with the ceramic's lower half held and the film's outer layers rigid. There is no dipole correction. Each material's crystal and surface energy, and an insulator's band edges, were calculated once beforehand, and aren't among this design's timed runs.", "check_against_measurements": {"summary": "The work of adhesion was compared with published wetting, mostly read at second hand (Harding 1970, Ogino 1973, Li 1992, Gladkikh 2015, and others). Nearly all is of liquid drops, whose works were divided by 0.78, the median ratio of the liquids' measured tensions to the calculated surface energies. On 46 pairs, changes were 0.73 J/m² off, against 0.84 for predicting none, but changes of substrate alone were no better than predicting none, and Fe, Co and Ni on silica came out about 1 J/m² too low. So the least change is supported only for a change of metal. A single contact angle, fitted to all pairs, does better, at 0.60. Pairs that reacted in the laboratory were left out, though some are allowed here, such as Ti on MgO. The angle was not scored, and the height and the barrier are unchecked. Three pairs that were found later, on Y₂O₃ and BaTiO₃, were missed by 0.4 to 0.6 J/m², and leave those figures nearly as they are. Only 16 of the listed crystals were compared, so the rest are unchecked, as are films of Sb, Bi and compounds.", "properties": {"work of adhesion": {"bar": "missed, with an error in a change of 0.73 J/m² where at most 0.45 was allowed, and 73% of signs right where 80% were needed", "least_change_taken_as_resolved": "0.8 J/m²"}}, "failed": {"a work of adhesion's change between two substrates": "an error in a change of 0.68 J/m², against a bar of 0.45 and 0.60 for predicting no change"}}, "warnings": ["A barrier below about 1 eV may be no barrier at all, since r²SCAN's Fermi level stops near its own conduction edge, which lies up to 0.8 eV below HSE06's."], "caution": "Some of these results are doubtful; see the notes after them.", "work_of_adhesion_J_per_m2": 0.92, "work_to_part_J_per_m2": 0.92, "work_to_part_before_sides_relax_J_per_m2": 1.57, "work_to_part_by_PET_MAD_J_per_m2": 0.66, "contact_angle_degrees": 57, "metal_surface_energy_J_per_m2": 0.59, "ceramic_surface_energy_mean_of_both_faces_J_per_m2": 1.3, "first_layer_above_highest_ceramic_atom_angstrom": 2.24, "first_layer_to_nearest_ceramic_atom": {"Sn–Zn": {"least_angstrom": 2.71, "mean_angstrom": 2.95}, "Sn–O": {"least_angstrom": 2.22, "mean_angstrom": 2.79}}, "in_the_top_angstrom_of_a_cell_of_the_bare_face": "2 O and 2 Zn", "area_angstrom2": 117.3, "film_principal_strains": [0.0446, 0.011], "angle_as_laid_between_film_shortest_in_plane_bond_and_face_shortest_repeat_degrees": 43.5, "k_mesh": [4, 2, 1], "electron_barrier_with_HSE06_edges_eV": -0.21, "ceramic_HSE06_gap_on_its_mesh_eV": 2.56, "barrier_range_over_the_middle_atoms_eV": 0.46, "barrier_definition": "The bulk's HSE06 conduction edge, lined up on the electrostatic potential at the slab's middle atoms, less the slab's r²SCAN+rVV10 Fermi level. The range is the span of those atoms' line-ups. That span is between single sites of a thin, relaxed slab, and isn't the mean's error. In 173 test designs the innermost atoms alone moved the mean by at most about 0.25 eV.", "bulk_HSE06_and_r2SCAN_edges_seconds_on_16_CPUs": 14, "structure_relaxed_by_PET_MAD": {"cell_angstrom": [[3.225, 5.195, 0.0], [-16.126, 10.391, 0.0], [0.0, 0.0, 28.559]], "elements": ["Zn", "Zn", "Zn", "Zn", "Zn", "Zn", "Zn", "O", "O", "O", "O", "O", "O", "O", "Zn", "Zn", "Zn", "Zn", "Zn", "Zn", "Zn", "O", "O", "O", "O", "O", "O", "O", "Zn", "Zn", "Zn", "Zn", "Zn", "Zn", "Zn", "O", "O", "O", "O", "O", "O", "O", "Zn", "Zn", "Zn", "Zn", "Zn", "Zn", "Zn", "O", "O", "O", "O", "O", "O", "O", "Zn", "Zn", "Zn", "Zn", "Zn", "Zn", "Zn", "O", "O", "O", "O", "O", "O", "O", "Zn", "Zn", "Zn", "Zn", "Zn", "Zn", "Zn", "O", "O", "O", "O", "O", "O", "O", "Sn", "Sn", "Sn", "Sn", "Sn", "Sn", "Sn", "Sn", "Sn", "Sn", "Sn", "Sn", "Sn", "Sn", "Sn", "Sn", "Sn", "Sn", "Sn", "Sn", "Sn", "Sn", "Sn", "Sn", "Sn", "Sn", "Sn", "Sn", "Sn", "Sn", "Sn", "Sn", "Sn", "Sn", "Sn", "Sn", "Sn", "Sn", "Sn", "Sn", "Sn", "Sn", "Sn", "Sn", "Sn", "Sn", "Sn", "Sn"], "positions_angstrom": [[-9.678, 10.558, 5.77], [-6.453, 10.558, 5.77], [-3.228, 5.362, 5.77], [-6.453, 5.362, 5.77], [-0.003, 5.362, 5.77], [-12.904, 10.558, 5.77], [-0.003, 0.166, 5.77], [-9.675, 12.377, 5.5], [-9.675, 7.181, 5.5], [-3.225, 7.181, 5.5], [-6.45, 7.181, 5.5], [0.0, 7.181, 5.5], [-12.9, 12.377, 5.5], [0.0, 1.986, 5.5], [-11.287, 12.974, 6.318], [-11.287, 7.779, 6.318], [-4.837, 7.779, 6.318], [-8.062, 7.779, 6.318], [-1.612, 7.779, 6.318], [-14.512, 12.974, 6.318], [-1.612, 2.583, 6.318], [-14.516, 9.746, 6.381], [-11.291, 9.746, 6.381], [-4.84, 9.746, 6.381], [-8.066, 9.746, 6.381], [-4.84, 4.55, 6.381], [1.61, 4.55, 6.381], [-1.615, 4.55, 6.381], [-11.288, 10.393, 8.28], [-8.063, 10.393, 8.28], [-4.838, 5.197, 8.28], [-8.063, 5.197, 8.28], [-1.613, 5.197, 8.28], [-14.513, 10.393, 8.28], [1.612, 5.197, 8.28], [-11.288, 12.364, 8.28], [-8.063, 12.364, 8.28], [-4.838, 7.169, 8.28], [-8.063, 7.169, 8.28], [-1.613, 7.169, 8.28], [-14.513, 12.364, 8.28], [-1.613, 1.973, 8.28], [-9.675, 12.967, 9.182], [-9.677, 7.789, 9.173], [-3.226, 7.78, 9.183], [-6.448, 7.782, 9.178], [-3.224, 2.606, 9.171], [-12.903, 13.0, 9.155], [-0.003, 2.576, 9.19], [-12.897, 9.751, 9.198], [-9.672, 9.77, 9.206], [-6.45, 4.57, 9.205], [-6.452, 9.762, 9.187], [-3.233, 4.587, 9.232], [-12.899, 14.979, 9.238], [0.001, 4.559, 9.196], [-9.623, 10.372, 11.066], [-6.488, 10.397, 11.03], [-3.299, 5.213, 11.099], [-6.459, 5.231, 11.044], [0.0, 5.224, 11.033], [-12.865, 10.38, 11.045], [-12.9, 15.581, 11.123], [-9.687, 12.354, 11.101], [-9.721, 7.185, 11.083], [-3.246, 7.192, 11.098], [-6.425, 7.206, 11.098], [0.017, 7.197, 11.083], [-12.913, 12.35, 11.048], [-0.022, 1.974, 11.112], [-11.307, 12.948, 12.0], [-11.313, 7.753, 12.072], [-4.849, 7.874, 12.053], [-8.085, 7.71, 12.036], [-1.613, 7.764, 12.02], [1.62, 2.542, 12.022], [-1.619, 2.639, 12.07], [-14.461, 9.742, 12.003], [-11.246, 9.755, 11.996], [-4.864, 9.856, 11.994], [-8.038, 9.708, 12.012], [-4.908, 4.549, 12.066], [1.578, 4.534, 12.003], [-1.626, 4.63, 11.977], [-12.86, 17.499, 14.542], [-15.981, 18.412, 14.576], [-18.286, 20.437, 14.241], [-21.154, 21.336, 13.984], [-24.709, 22.791, 14.754], [-27.036, 25.543, 14.201], [-14.765, 15.144, 14.191], [-17.756, 15.84, 14.061], [-20.182, 17.898, 14.612], [-23.8, 19.845, 14.236], [-27.089, 20.543, 14.14], [-28.786, 23.118, 14.481], [-13.482, 13.503, 17.256], [-16.177, 15.145, 17.294], [-18.785, 16.892, 17.189], [-21.616, 18.586, 17.205], [-24.271, 20.284, 17.343], [-26.787, 22.206, 17.129], [-12.103, 16.251, 17.271], [-14.832, 17.914, 17.271], [-17.564, 19.738, 17.307], [-20.316, 21.376, 17.184], [-22.899, 23.067, 17.192], [-25.555, 24.993, 17.295], [-13.039, 16.759, 20.126], [-15.726, 18.491, 20.126], [-18.414, 20.223, 20.126], [-21.102, 21.954, 20.126], [-23.789, 23.686, 20.126], [-26.477, 25.418, 20.126], [-15.323, 14.594, 20.126], [-18.011, 16.326, 20.126], [-20.698, 18.058, 20.126], [-23.386, 19.79, 20.126], [-26.074, 21.522, 20.126], [-28.761, 23.254, 20.126], [-13.307, 13.295, 23.059], [-15.995, 15.027, 23.059], [-18.683, 16.759, 23.059], [-21.37, 18.491, 23.059], [-24.058, 20.223, 23.059], [-26.746, 21.955, 23.059], [-12.367, 16.326, 23.059], [-15.054, 18.058, 23.059], [-17.742, 19.79, 23.059], [-20.43, 21.522, 23.059], [-23.117, 23.254, 23.059], [-25.805, 24.985, 23.059]]}, "structure_relaxed_by_DFT": {"cell_angstrom": [[3.225, 5.195, 0.0], [-16.126, 10.391, 0.0], [0.0, 0.0, 28.559]], "elements": ["Zn", "Zn", "Zn", "Zn", "Zn", "Zn", "Zn", "O", "O", "O", "O", "O", "O", "O", "Zn", "Zn", "Zn", "Zn", "Zn", "Zn", "Zn", "O", "O", "O", "O", "O", "O", "O", "Zn", "Zn", "Zn", "Zn", "Zn", "Zn", "Zn", "O", "O", "O", "O", "O", "O", "O", "Zn", "Zn", "Zn", "Zn", "Zn", "Zn", "Zn", "O", "O", "O", "O", "O", "O", "O", "Zn", "Zn", "Zn", "Zn", "Zn", "Zn", "Zn", "O", "O", "O", "O", "O", "O", "O", "Zn", "Zn", "Zn", "Zn", "Zn", "Zn", "Zn", "O", "O", "O", "O", "O", "O", "O", "Sn", "Sn", "Sn", "Sn", "Sn", "Sn", "Sn", "Sn", "Sn", "Sn", "Sn", "Sn", "Sn", "Sn", "Sn", "Sn", "Sn", "Sn", "Sn", "Sn", "Sn", "Sn", "Sn", "Sn", "Sn", "Sn", "Sn", "Sn", "Sn", "Sn", "Sn", "Sn", "Sn", "Sn", "Sn", "Sn", "Sn", "Sn", "Sn", "Sn", "Sn", "Sn", "Sn", "Sn", "Sn", "Sn", "Sn", "Sn"], "positions_angstrom": [[-9.678, 10.558, 5.77], [-6.453, 10.558, 5.77], [-3.228, 5.362, 5.77], [-6.453, 5.362, 5.77], [-0.003, 5.362, 5.77], [-12.904, 10.558, 5.77], [-0.003, 0.166, 5.77], [-9.675, 12.377, 5.5], [-9.675, 7.181, 5.5], [-3.225, 7.181, 5.5], [-6.45, 7.181, 5.5], [0.0, 7.181, 5.5], [-12.9, 12.377, 5.5], [0.0, 1.986, 5.5], [-11.287, 12.974, 6.318], [-11.287, 7.779, 6.318], [-4.837, 7.779, 6.318], [-8.062, 7.779, 6.318], [-1.612, 7.779, 6.318], [-14.512, 12.974, 6.318], [-1.612, 2.583, 6.318], [-14.516, 9.746, 6.381], [-11.291, 9.746, 6.381], [-4.84, 9.746, 6.381], [-8.066, 9.746, 6.381], [-4.84, 4.55, 6.381], [1.61, 4.55, 6.381], [-1.615, 4.55, 6.381], [-11.288, 10.393, 8.28], [-8.063, 10.393, 8.28], [-4.838, 5.197, 8.28], [-8.063, 5.197, 8.28], [-1.613, 5.197, 8.28], [-14.513, 10.393, 8.28], [1.612, 5.197, 8.28], [-11.288, 12.364, 8.28], [-8.063, 12.364, 8.28], [-4.838, 7.169, 8.28], [-8.063, 7.169, 8.28], [-1.613, 7.169, 8.28], [-14.513, 12.364, 8.28], [-1.613, 1.973, 8.28], [-9.674, 12.965, 9.187], [-9.675, 7.786, 9.189], [-3.226, 7.773, 9.19], [-6.45, 7.78, 9.19], [-3.223, 2.599, 9.183], [-12.903, 13.001, 9.159], [-0.003, 2.572, 9.2], [-12.897, 9.746, 9.172], [-9.674, 9.764, 9.181], [-6.449, 4.559, 9.174], [-6.452, 9.756, 9.159], [-3.231, 4.577, 9.207], [-12.899, 14.976, 9.218], [0.001, 4.554, 9.176], [-9.615, 10.367, 11.056], [-6.466, 10.388, 11.019], [-3.281, 5.188, 11.094], [-6.456, 5.206, 11.031], [0.018, 5.213, 11.03], [-12.846, 10.379, 11.029], [-12.908, 15.557, 11.124], [-9.687, 12.346, 11.076], [-9.708, 7.171, 11.067], [-3.23, 7.162, 11.072], [-6.418, 7.177, 11.071], [0.029, 7.186, 11.067], [-12.906, 12.345, 11.021], [-0.029, 1.949, 11.086], [-11.3, 12.956, 11.979], [-11.305, 7.75, 12.032], [-4.84, 7.858, 12.001], [-8.067, 7.694, 12.059], [-1.61, 7.74, 12.006], [1.616, 2.506, 11.992], [-1.608, 2.637, 12.064], [-14.446, 9.75, 11.964], [-11.238, 9.749, 11.966], [-4.852, 9.81, 11.938], [-8.029, 9.683, 11.951], [-4.895, 4.52, 12.019], [1.578, 4.492, 11.978], [-1.606, 4.633, 11.955], [-13.035, 17.363, 14.48], [-16.019, 18.374, 14.478], [-18.286, 20.503, 14.186], [-21.13, 21.376, 13.974], [-24.753, 22.798, 14.704], [-27.065, 25.575, 14.178], [-14.756, 14.913, 14.221], [-17.754, 15.782, 14.102], [-20.062, 17.888, 14.542], [-23.736, 19.93, 14.19], [-26.996, 20.423, 14.138], [-28.698, 23.031, 14.41], [-13.53, 13.507, 17.138], [-16.312, 15.132, 17.208], [-18.907, 16.895, 17.164], [-21.684, 18.608, 17.06], [-24.353, 20.321, 17.253], [-26.842, 22.254, 17.015], [-12.069, 16.224, 17.192], [-14.885, 17.835, 17.136], [-17.611, 19.7, 17.173], [-20.332, 21.359, 17.024], [-22.882, 23.033, 17.072], [-25.495, 24.989, 17.214], [-13.023, 16.757, 20.02], [-15.711, 18.489, 20.02], [-18.398, 20.22, 20.02], [-21.086, 21.952, 20.02], [-23.774, 23.684, 20.02], [-26.461, 25.416, 20.02], [-15.308, 14.592, 20.02], [-17.995, 16.324, 20.02], [-20.683, 18.056, 20.02], [-23.37, 19.788, 20.02], [-26.058, 21.519, 20.02], [-28.746, 23.251, 20.02], [-13.292, 13.293, 22.954], [-15.979, 15.025, 22.954], [-18.667, 16.757, 22.954], [-21.355, 18.489, 22.954], [-24.042, 20.22, 22.954], [-26.73, 21.952, 22.954], [-12.351, 16.324, 22.954], [-15.039, 18.056, 22.954], [-17.726, 19.788, 22.954], [-20.414, 21.52, 22.954], [-23.102, 23.251, 22.954], [-25.789, 24.983, 22.954]]}, "notes_on_the_results": {"known_limit": "The work to part is the strained film's, while the metal's surface energy is the unstrained one. The contact angle, the cap on the work of adhesion and any interface energy therefore mix the two, and may be biased where the strain changes the film's area by over 5%, as it does in this cell. The size of that bias wasn't calculated. The size of a negative barrier is unsure. Such a value says only that this method finds no barrier, with r²SCAN+rVV10's Fermi level above even HSE06's bulk conduction edge. Electrons can then enter the ceramic and bend its bands over 1 to 3 nm, so the value depends on the depth at which it's read, which here is the middle of a thin slab. On TiO₂ and titanates, and less so on NaTaO₃ and WO₃, a negative value may come more from the line-up than from bending, as it depends on which atoms place the edge. Which atoms place the edge correctly wasn't established.", "warnings": ["The first layer's atoms have moved sideways against one another by 0.7 Å in rms, so that layer has turned or rearranged under the rest of the film, and the results are for that structure. In PET-MAD this placing takes 0.66 J/m² to part, against a median of 0.65 for all 16."]}, "run_times": ["search of a film's placings with PET-MAD (132 atoms): 93 s on 16 vCPUs (AMD EPYC).", "r²SCAN+rVV10 relaxation of a slab, 5 runs (48 to 132 atoms): 69 to 830 s each on 16 vCPUs (AMD EPYC, Intel Xeon).", "r²SCAN+rVV10 levels of a slab (132 atoms): 83 s on 16 vCPUs (AMD EPYC)."]}